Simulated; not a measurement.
{"material": "amorphous Ta₀.₇Si₀.₃O₂.₃₅ on monolayer MoS₂", "family": "amorphous insulators on monolayer channels", "design": {"channel": "MoS2", "host": "Ta", "guest": "Si", "share": 0.3, "nitrogen": 0}, "what": "one periodic stack of amorphous Ta₀.₇Si₀.₃O₂.₃₅ and monolayer MoS₂, with two interfaces", "formula": "Mo12Ta24H8O84S24Si10", "method": "A stack is periodic, with one perfect trigonal prismatic sheet of 12 formula units between the two faces of a film of the insulator. The film was melted and quenched alone by the learned potential PET-MAD, with every mass set to 25 u, and four hydrogens on each face, which extra anions balance (two H₂O in an oxide). Restraints kept it within 21 Å, the anions apart, and each hydrogen on an anion near its face. That potential, with D3's dispersion, laid the sheet on the film and set the stack's height. Then r²SCAN+rVV10 relaxed its atoms for up to about eight steps at Γ, and r²SCAN at one other k-point lined up the sheet and the film's middle by the potentials at their atoms. The insulator's edges are medians over 6 cells of the glass alone, which PET-MAD quenched and r²SCAN relaxed. They are from PBE0 with 1/ε∞ of exact exchange, in one snapshot of PET-MAD's zero-point and 300 K vibrations. The sheet is cut from the 2H crystal, as r²SCAN+rVV10 relaxes that. Its edges are the free sheet's in HSE06, each moved as spin–orbit coupling moves r²SCAN's. The code is our DFT code, but for the crystal, the spin–orbit shifts and the glass's ε∞, which are VASP's.", "check_against_measurements": {"summary": "This method failed its check, against 20 barriers for holes by photoemission on MoS₂ and WS₂ of one or more layers. A change of insulator was 1.31 eV off (root mean square), where 0.5 was allowed and predicting no change gives 1.28. The values were 1.0 eV off, and the worst, one each of TiO₂ and ZnO, 2.5 eV. Three changes of channel on silica were 0.95 eV off, against 0.57. Six conduction edges by internal photoemission were from 0.4 eV too low to 1.4 eV too high. These figures are from before hydrogen was tethered to the anions in the melt. The channel's gap, which the barrier for electrons subtracts, is unchecked, as are the density, the permittivity and the bonds.", "properties": {}}, "caveats": ["The barriers rest on the dipoles of the film's faces, which the potential and the assumed amount of hydrogen set, and the standard errors leave that out. The potential feels no long-range field, and nothing keeps a film unpolarised. So a stack's barriers are for the film's middle, between faces whose own can differ by 2 eV. An insulator that is grown on a sheet may meet it quite differently, and its screening of the sheet's gap isn't included.", "A stack has a gap if r²SCAN gives it over 0.3 eV at its one k-point. The others are averaged in, and the mean is unsound if they are the majority.", "By our own rule, a cell is partly crystallised if its cations' strongest Bragg peak is over half a perfect crystal's. Glassy ones have 0.15 to 0.4 of it, and some lie between.", "The hybrid's gaps of these glasses can miss those of real films by about 2 eV either way. Silica's is 9.9 eV against a measured 8.9 (Afanas'ev and Stesmans, 2000).", "The quick quench leaves defects in some films, such as molecules of water, or silicon with under four anions."], "this_stack": {"electron_barrier_ev": 1.579, "hole_barrier_ev": 2.514, "r2scan_gap_at_one_k_point_ev": 2.133}, "mean_of_all_stacks": {"electron_barrier_ev": 1.301, "hole_barrier_ev": 2.797, "percent_with_a_gap": 100.0}, "partly_crystallised": false, "strongest_bragg_peak_of_the_cations": 0.212, "closest_pair_across_without_hydrogen": {"atoms": "S–O", "angstrom": 2.82}, "hydrogens_on_no_anion": 0, "oxygens_with_two_or_more_hydrogens": 1, "silicons_with_under_four_anions": 0, "quench_ps": 14.1, "structure_from_learned_potential": {"lattice_angstrom": [[11.0, 0.0, 0.0], [-5.5, 9.526, 0.0], [0.0, 0.0, 27.822]], "sites_fractional": [["Mo", 0.1577, 0.6719, 0.0518], ["S", 0.8245, 0.3387, 0.9962], ["S", 0.8241, 0.3391, 0.1079], ["Mo", 0.3229, 0.0051, 0.0519], ["S", 0.9912, 0.6728, 0.996], ["S", 0.9916, 0.6718, 0.1075], ["Mo", 0.158, 0.1722, 0.0523], ["S", 0.8227, 0.8415, 0.9976], ["S", 0.8233, 0.8401, 0.1082], ["Mo", 0.3233, 0.5053, 0.0521], ["S", 0.991, 0.1723, 0.9973], ["S", 0.9917, 0.1735, 0.1082], ["Mo", 0.49, 0.8395, 0.0522], ["S", 0.1574, 0.5052, 0.9961], ["S", 0.1576, 0.5062, 0.108], ["Mo", 0.4902, 0.339, 0.0521], ["S", 0.1567, 0.0057, 0.996], ["S", 0.1572, 0.0058, 0.1081], ["Mo", 0.6569, 0.6734, 0.0524], ["S", 0.3238, 0.339, 0.9963], ["S", 0.324, 0.3395, 0.1081], ["Mo", 0.8228, 0.0065, 0.0529], ["S", 0.4901, 0.6727, 0.9964], ["S", 0.4896, 0.6728, 0.1081], ["Mo", 0.6574, 0.172, 0.0521], ["S", 0.3239, 0.839, 0.9961], ["S", 0.323, 0.839, 0.1078], ["Mo", 0.8248, 0.5056, 0.0518], ["S", 0.4906, 0.1724, 0.9963], ["S", 0.4903, 0.1721, 0.1075], ["Mo", 0.9905, 0.8396, 0.0522], ["S", 0.6578, 0.5069, 0.9963], ["S", 0.6581, 0.5062, 0.1079], ["Mo", 0.9912, 0.3396, 0.0523], ["S", 0.657, 0.0056, 0.9964], ["S", 0.6558, 0.006, 0.1083], ["Ta", 0.5814, 0.1634, 0.7544], ["O", 0.6624, 0.7149, 0.4376], ["O", 0.2951, 0.28, 0.453], ["Ta", 0.307, 0.0662, 0.5403], ["Ta", 0.5189, 0.908, 0.5646], ["O", 0.1886, 0.2084, 0.7677], ["Si", 0.676, 0.0863, 0.4072], ["O", 0.5031, 0.3143, 0.3908], ["O", 0.8613, 0.2518, 0.6226], ["O", 0.073, 0.3708, 0.5638], ["O", 0.036, 0.2978, 0.695], ["Ta", 0.4435, 0.6058, 0.614], ["O", 0.3104, 0.662, 0.5804], ["O", 0.276, 0.4355, 0.6407], ["O", 0.6131, 0.418, 0.6177], ["O", 0.8367, 0.2189, 0.4047], ["Ta", 0.0737, 0.1637, 0.8231], ["O", 0.8876, 0.575, 0.3316], ["Ta", 0.5172, 0.763, 0.4447], ["O", 0.8655, 0.7625, 0.5623], ["O", 0.2949, 0.3823, 0.3723], ["O", 0.3722, 0.9412, 0.5349], ["O", 0.6862, 0.8704, 0.854], ["O", 0.1643, 0.1362, 0.6792], ["Ta", 0.2251, 0.3408, 0.6986], ["O", 0.6895, 0.6383, 0.3079], ["O", 0.3749, 0.7539, 0.6859], ["Ta", 0.8783, 0.7584, 0.7345], ["O", 0.0771, 0.7285, 0.8561], ["Ta", 0.7024, 0.9152, 0.7872], ["O", 0.3244, 0.0387, 0.3845], ["O", 0.7804, 0.8585, 0.7331], ["Ta", 0.9026, 0.1848, 0.562], ["O", 0.184, 0.9726, 0.2389], ["O", 0.522, 0.7637, 0.7656], ["O", 0.9964, 0.4372, 0.7939], ["Ta", 0.0658, 0.5816, 0.3372], ["O", 0.4986, 0.7965, 0.5081], ["O", 0.0808, 0.4634, 0.3002], ["O", 0.9479, 0.6217, 0.7642], ["O", 0.5993, 0.2736, 0.6999], ["O", 0.9542, 0.8205, 0.2927], ["O", 0.076, 0.914, 0.7534], ["O", 0.8984, 0.0742, 0.7936], ["O", 0.2893, 0.9576, 0.6902], ["O", 0.8393, 0.7689, 0.8058], ["Si", 0.9529, 0.3605, 0.6645], ["Si", 0.8311, 0.7843, 0.4341], ["O", 0.4, 0.1203, 0.7704], ["O", 0.7314, 0.5739, 0.7184], ["O", 0.1659, 0.3278, 0.8569], ["O", 0.9504, 0.8018, 0.1978], ["Ta", 0.1168, 0.5564, 0.5738], ["Si", 0.3311, 0.0867, 0.2638], ["O", 0.5438, 0.0157, 0.7094], ["O", 0.9173, 0.946, 0.4516], ["O", 0.8685, 0.2581, 0.5037], ["O", 0.913, 0.0315, 0.6022], ["Ta", 0.5894, 0.3143, 0.4482], ["Ta", 0.2324, 0.0672, 0.7272], ["O", 0.1177, 0.1032, 0.3916], ["O", 0.0198, 0.5375, 0.5064], ["Si", 0.271, 0.4047, 0.4289], ["O", 0.0577, 0.5104, 0.6385], ["Ta", 0.5436, 0.3897, 0.5509], ["O", 0.1019, 0.0253, 0.8525], ["O", 0.2194, 0.5754, 0.8603], ["O", 0.9394, 0.8134, 0.668], ["O", 0.4115, 0.8145, 0.4049], ["O", 0.8723, 0.7729, 0.38], ["O", 0.0482, 0.6881, 0.5755], ["O", 0.1549, 0.9769, 0.5863], ["O", 0.3975, 0.004, 0.2911], ["O", 0.2324, 0.7599, 0.3363], ["O", 0.5754, 0.4564, 0.4856], ["O", 0.4838, 0.5256, 0.5631], ["Ta", 0.1298, 0.619, 0.8175], ["O", 0.3663, 0.5639, 0.445], ["Ta", 0.9061, 0.625, 0.5261], ["O", 0.3686, 0.2366, 0.5763], ["O", 0.0548, 0.5155, 0.4019], ["O", 0.694, 0.0575, 0.5562], ["Si", 0.8792, 0.4505, 0.7603], ["Ta", 0.9759, 0.8257, 0.8536], ["O", 0.5873, 0.1399, 0.4389], ["Ta", 0.9384, 0.3719, 0.4471], ["Si", 0.3711, 0.6851, 0.7392], ["O", 0.8892, 0.7029, 0.4683], ["O", 0.7858, 0.4153, 0.4431], ["Ta", 0.9695, 0.9006, 0.6069], ["Si", 0.4107, 0.9181, 0.6761], ["O", 0.9193, 0.1158, 0.8851], ["Ta", 0.3906, 0.9336, 0.3557], ["O", 0.6486, 0.0512, 0.7901], ["O", 0.572, 0.7995, 0.6042], ["O", 0.1888, 0.0326, 0.4881], ["O", 0.2656, 0.7199, 0.7703], ["Si", 0.0423, 0.8247, 0.2462], ["O", 0.0193, 0.1388, 0.5212], ["Si", 0.8468, 0.697, 0.3288], ["O", 0.498, 0.2158, 0.5108], ["O", 0.6723, 0.9534, 0.4324], ["O", 0.4468, 0.954, 0.6208], ["Ta", 0.0866, 0.1179, 0.4616], ["O", 0.1013, 0.3235, 0.4452], ["O", 0.8739, 0.3986, 0.7056], ["O", 0.3996, 0.3296, 0.7078], ["O", 0.5951, 0.0393, 0.3558], ["O", 0.4331, 0.1999, 0.2244], ["O", 0.0721, 0.6936, 0.2553], ["O", 0.874, 0.7848, 0.9054], ["O", 0.7527, 0.4621, 0.5452], ["Ta", 0.5831, 0.4329, 0.6819], ["O", 0.7264, 0.3393, 0.7829], ["Ta", 0.3024, 0.2102, 0.3699], ["O", 0.3023, 0.1796, 0.3038], ["O", 0.541, 0.5864, 0.6647], ["O", 0.3002, 0.5157, 0.7349], ["H", 0.1294, 0.6751, 0.2339], ["H", 0.4554, 0.1673, 0.1955], ["H", 0.6175, 0.5483, 0.3191], ["H", 0.8525, 0.7331, 0.2005], ["H", 0.7028, 0.8001, 0.8687], ["H", 0.8284, 0.0294, 0.8836], ["H", 0.9499, 0.1347, 0.9184], ["H", 0.1926, 0.4304, 0.8614]]}, "structure_after_r2scan": {"lattice_angstrom": [[11.0, 0.0, 0.0], [-5.5, 9.526, 0.0], [0.0, 0.0, 27.822]], "sites_fractional": [["Mo", 0.1804, 0.717, 0.0453], ["S", 0.8465, 0.3833, 0.9897], ["S", 0.8467, 0.3847, 0.102], ["Mo", 0.3461, 0.0501, 0.0458], ["S", 0.0134, 0.7177, 0.9893], ["S", 0.0143, 0.7161, 0.101], ["Mo", 0.1807, 0.217, 0.0462], ["S", 0.8465, 0.8866, 0.9911], ["S", 0.8468, 0.8837, 0.1026], ["Mo", 0.3466, 0.5501, 0.0458], ["S", 0.0134, 0.2174, 0.9909], ["S", 0.0146, 0.2187, 0.1025], ["Mo", 0.5133, 0.8838, 0.0459], ["S", 0.1801, 0.55, 0.9895], ["S", 0.1805, 0.5514, 0.102], ["Mo", 0.5133, 0.384, 0.0463], ["S", 0.1796, 0.0504, 0.9897], ["S", 0.1797, 0.0497, 0.1023], ["Mo", 0.6802, 0.7177, 0.0461], ["S", 0.3469, 0.3833, 0.9899], ["S", 0.3467, 0.3839, 0.1023], ["Mo", 0.8463, 0.0511, 0.0472], ["S", 0.5137, 0.7171, 0.9897], ["S", 0.513, 0.717, 0.102], ["Mo", 0.6799, 0.2171, 0.0462], ["S", 0.3472, 0.8841, 0.9894], ["S", 0.3461, 0.8832, 0.1018], ["Mo", 0.8466, 0.5505, 0.0454], ["S", 0.5134, 0.2175, 0.99], ["S", 0.5126, 0.2164, 0.1022], ["Mo", 0.0133, 0.8839, 0.046], ["S", 0.679, 0.5504, 0.99], ["S", 0.6812, 0.5513, 0.1022], ["Mo", 0.0136, 0.3849, 0.0461], ["S", 0.6807, 0.0507, 0.9901], ["S", 0.6786, 0.0503, 0.1026], ["Ta", 0.5688, 0.1496, 0.7538], ["O", 0.6822, 0.7178, 0.4419], ["O", 0.3163, 0.284, 0.4564], ["Ta", 0.3097, 0.0466, 0.5482], ["Ta", 0.5161, 0.8904, 0.5659], ["O", 0.1728, 0.1918, 0.769], ["Si", 0.6844, 0.0876, 0.4102], ["O", 0.5188, 0.3192, 0.3957], ["O", 0.8569, 0.2202, 0.6249], ["O", 0.0557, 0.3571, 0.5673], ["O", 0.0227, 0.2862, 0.6993], ["Ta", 0.4216, 0.5769, 0.612], ["O", 0.2911, 0.6403, 0.5804], ["O", 0.2533, 0.4142, 0.641], ["O", 0.6303, 0.4379, 0.6244], ["O", 0.8429, 0.2224, 0.4057], ["Ta", 0.0576, 0.1524, 0.8242], ["O", 0.8778, 0.5706, 0.3411], ["Ta", 0.5339, 0.7615, 0.4456], ["O", 0.819, 0.704, 0.5568], ["O", 0.3077, 0.3771, 0.3743], ["O", 0.3787, 0.9316, 0.5318], ["O", 0.6767, 0.8639, 0.8525], ["O", 0.1549, 0.1291, 0.6794], ["Ta", 0.2114, 0.3301, 0.7009], ["O", 0.6662, 0.6236, 0.3284], ["O", 0.356, 0.7447, 0.6872], ["Ta", 0.8663, 0.7484, 0.7315], ["O", 0.0536, 0.7137, 0.8544], ["Ta", 0.6941, 0.9022, 0.7852], ["O", 0.3419, 0.0376, 0.3885], ["O", 0.7727, 0.8516, 0.7288], ["Ta", 0.9042, 0.1618, 0.5631], ["O", 0.1649, 0.9544, 0.2498], ["O", 0.5129, 0.7512, 0.7635], ["O", 0.9826, 0.4248, 0.7926], ["Ta", 0.0575, 0.5774, 0.3411], ["O", 0.502, 0.7846, 0.509], ["O", 0.0703, 0.459, 0.3034], ["O", 0.933, 0.6075, 0.761], ["O", 0.5787, 0.2589, 0.6996], ["O", 0.9124, 0.7912, 0.2904], ["O", 0.0613, 0.9001, 0.7499], ["O", 0.8878, 0.063, 0.7912], ["O", 0.279, 0.9513, 0.6884], ["O", 0.8212, 0.7602, 0.8024], ["Si", 0.9371, 0.3396, 0.6655], ["Si", 0.8521, 0.7916, 0.4377], ["O", 0.3874, 0.1039, 0.7707], ["O", 0.7054, 0.5611, 0.7251], ["O", 0.1617, 0.3186, 0.8568], ["O", 0.9554, 0.787, 0.1969], ["Ta", 0.0951, 0.541, 0.5751], ["Si", 0.3226, 0.0669, 0.2671], ["O", 0.535, 0.0068, 0.707], ["O", 0.9346, 0.9498, 0.4597], ["O", 0.8744, 0.2236, 0.5026], ["O", 0.8981, 0.9824, 0.5935], ["Ta", 0.5951, 0.3107, 0.4543], ["Ta", 0.2216, 0.0587, 0.7267], ["O", 0.135, 0.1018, 0.3974], ["O", 0.0137, 0.512, 0.5061], ["Si", 0.2875, 0.4032, 0.4308], ["O", 0.0334, 0.4928, 0.6398], ["Ta", 0.5608, 0.3732, 0.5604], ["O", 0.0743, 0.0083, 0.854], ["O", 0.195, 0.5584, 0.8619], ["O", 0.9149, 0.7781, 0.6631], ["O", 0.4276, 0.8049, 0.4028], ["O", 0.8919, 0.7942, 0.382], ["O", 0.0103, 0.6586, 0.5695], ["O", 0.1388, 0.9405, 0.5845], ["O", 0.3945, 0.9857, 0.2924], ["O", 0.2239, 0.7547, 0.3439], ["O", 0.6333, 0.4744, 0.4976], ["O", 0.4676, 0.4874, 0.5658], ["Ta", 0.1131, 0.6063, 0.8177], ["O", 0.3852, 0.5616, 0.4462], ["Ta", 0.8625, 0.5697, 0.5177], ["O", 0.4028, 0.205, 0.5905], ["O", 0.0553, 0.5069, 0.4047], ["O", 0.6925, 0.0375, 0.5591], ["Si", 0.8634, 0.4357, 0.7594], ["Ta", 0.9497, 0.8077, 0.8528], ["O", 0.6027, 0.1456, 0.4443], ["Ta", 0.9541, 0.364, 0.4509], ["Si", 0.3584, 0.6764, 0.7398], ["O", 0.9081, 0.701, 0.4673], ["O", 0.7988, 0.4157, 0.4561], ["Ta", 0.9438, 0.8433, 0.5984], ["Si", 0.3984, 0.9089, 0.6751], ["O", 0.9017, 0.1237, 0.8816], ["Ta", 0.3962, 0.9255, 0.3575], ["O", 0.6376, 0.0372, 0.7884], ["O", 0.5534, 0.7725, 0.6054], ["O", 0.2071, 0.0342, 0.4927], ["O", 0.2576, 0.7116, 0.7734], ["Si", 0.0226, 0.8057, 0.25], ["O", 0.0556, 0.1505, 0.5289], ["Si", 0.8336, 0.6903, 0.3361], ["O", 0.483, 0.2146, 0.5106], ["O", 0.6835, 0.9556, 0.4353], ["O", 0.4304, 0.9377, 0.6189], ["Ta", 0.1082, 0.1198, 0.468], ["O", 0.1183, 0.3238, 0.4482], ["O", 0.851, 0.3739, 0.7054], ["O", 0.3825, 0.3151, 0.7124], ["O", 0.6006, 0.0417, 0.3595], ["O", 0.4128, 0.1679, 0.2233], ["O", 0.0552, 0.6778, 0.2634], ["O", 0.8396, 0.7577, 0.9026], ["O", 0.7488, 0.4006, 0.556], ["Ta", 0.5675, 0.4237, 0.6868], ["O", 0.7108, 0.3268, 0.7828], ["Ta", 0.3163, 0.2051, 0.3735], ["O", 0.3141, 0.1717, 0.3074], ["O", 0.5119, 0.5649, 0.6662], ["O", 0.2861, 0.5067, 0.7358], ["H", 0.094, 0.6412, 0.2404], ["H", 0.4257, 0.1301, 0.194], ["H", 0.6042, 0.5318, 0.3414], ["H", 0.8588, 0.7153, 0.193], ["H", 0.6944, 0.7964, 0.8691], ["H", 0.8087, 0.0397, 0.8815], ["H", 0.9301, 0.1553, 0.9144], ["H", 0.1791, 0.4176, 0.8623]]}, "definitions": "The barrier for holes is the channel's valence edge less the insulator's, and that for electrons is the insulator's conduction edge less the channel's. By our own rule, the glass's valence edge passes over one filled level for every 20 anions, which in oxides usually puts it 0.2 to 0.7 eV under the highest, and with nitrogen can put it further. Its conduction edge passes over up to as many empty levels that are spread over fewer than ten atoms.", "run_times": ["r²SCAN and HSE06 on the channel in our DFT code, 2 runs (3 to 12 atoms): 8 to 30 s each on 16 vCPUs (AMD EPYC, Intel Xeon).", "melt, quench and vibrations of the glass with PET-MAD, 6 runs (104 atoms): 1,249 to 1,874 s each on 4 vCPUs (AMD EPYC, Intel Xeon).", "r²SCAN relaxation of the glass in our DFT code, 6 runs (104 atoms): 142 to 403 s each on 16 vCPUs (AMD EPYC, Intel Xeon).", "levels of the glass in our DFT code, once with HSE06 and twice with dielectric-dependent PBE0, 6 runs (104 atoms): 232 to 567 s each on 16 vCPUs (AMD EPYC, Intel Xeon).", "melt and quench of the film with PET-MAD, 16 runs (126 atoms): 1,244 to 2,056 s each on 4 vCPUs (AMD EPYC, Intel Xeon).", "relaxation of the sheet on the film with PET-MAD and D3, 16 runs (162 atoms): 260 to 736 s each on 4 vCPUs (AMD EPYC, Intel Xeon).", "r²SCAN+rVV10 relaxation of the stack in our DFT code, 16 runs (162 atoms): 72 to 241 s each on 16 vCPUs (AMD EPYC, Intel Xeon)."]}